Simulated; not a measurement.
{"formula": "Fe7Ge4", "space_group": "Cmcm", "property": "orbital make-up of the electronic states", "method": {"name": "r²SCAN, with Löwdin's projections of the states", "program": "our DFT code", "known_error": "In our tests on 61 crystals, our DFT code and VASP agreed within 0.05 eV on a centre and 1 point on a share nine times in ten, but another choice of orbitals often changes a share by 10 to 60% of itself, and typically moves a centre by 0.1 eV, or by 0.3 for an early metal's d and 0.7 for a metal's p."}, "notes": ["Our DFT code projects the states on free atoms' orbitals, made orthogonal by Löwdin's method, and our own script averages over energy, so counts and shares are approximate.", "A shell's centre is the mean energy of the middle 80% of its filled states, over all its element's atoms, and its marks are the means around their 10% and 90% points. Its count includes its share of the bonds, so a formally empty shell has one too.", "Energies are from the Fermi level, and states are counted down to −12 eV, or −17 for Ge 4s and Ge 4p. A shell may have gaps between its marks, so its centre is a mean and needn't be a level. Weight in a distant band can pull a mark far out, and the centre too.", "Densities of states are of both spins, and are converged to about 5%, except beside narrow peaks and in dips. Those at the Fermi level are averaged over about 0.1 eV, so beside a steep edge they take in its tail.", "The rest of the states lies in shells that aren't named, such as most elements' outer s, or in no orbital, as between the atoms. Most metals' empty p shells aren't projected on, so their neighbours' counts and shares take in part of that weight.", "The remaining notes are on the crystal's structure and ground state.", "r²SCAN puts the magnetic metals Cr, Fe and Co too low in energy beside many of their compounds, so one that has been made can seem unstable, most of all where that element is among its competing phases.", "r²SCAN can give a metal moments that are too large, or that the real one lacks, and can choose the wrong order."], "caution": "The crystal's structure or ground state is in some doubt; see the notes after the results.", "values": {"filled_shells": {"Fe 3d": {"electrons_per_atom": 6.8, "centre_eV": -2.87, "lower_mark_eV": -5.0, "upper_mark_eV": -0.9}, "Ge 4s": {"electrons_per_atom": 1.5, "centre_eV": -9.81, "lower_mark_eV": -11.7, "upper_mark_eV": -4.7}, "Ge 4p": {"electrons_per_atom": 3.2, "centre_eV": -4.39, "lower_mark_eV": -7.4, "upper_mark_eV": -1.4}}, "states_at_the_fermi_level_per_eV_per_atom": 0.54, "mean_states_per_eV_per_atom_in_ranges_from_the_fermi_level": {"−1.5 to 0 eV": 0.67, "−0.3 to 0 eV": 0.57, "0 to 0.3 eV": 0.58, "0 to 1.5 eV": 0.81}, "shares_at_the_fermi_level_percent": {"Fe 3d": 84, "Ge 4p": 10, "Ge 4s": 1, "the rest": 5}, "states_at_the_fermi_level_per_eV_per_atom_of_its_element": {"Fe 3d": 0.71, "Ge 4s": 0.017, "Ge 4p": 0.15}}, "structure": {"cell": {"a": 8.165, "b": 13.901, "c": 4.994}, "sites": [["Fe", "4a", 0, 0, 0], ["Fe", "4b", 0, 0.5, 0], ["Fe", "4c", 0, 0.1629, 0.25], ["Fe", "8d", 0.25, 0.25, 0], ["Fe", "8g", 0.2315, 0.9115, 0.25], ["Ge", "4c", 0, 0.3404, 0.25], ["Ge", "4c", 0, 0.8046, 0.25], ["Ge", "8g", 0.2241, 0.5876, 0.25]], "relaxed_in": "r²SCAN", "starting_structure": "a calculated one from the Alexandria database"}, "ground_state": {"method": "r²SCAN", "program": "our DFT code", "energy_above_hull_meV_per_atom": 92, "magnetic_order": "ferrimagnetic", "kind_of_order_is_decided_in_this_method": false}, "notes_on_the_results": {"notes": ["Within 1.5 eV of the Fermi level the density of states, per eV and atom and averaged over about 0.1 eV, is highest (1.08) at the lower end of that range. Within 1.5 eV of the Fermi level it is lowest (0.51) at −0.35 eV.", "The remaining notes are on the crystal's structure and ground state.", "The crystal's relaxation began in space group P6_3/mmc with 22 atoms in the primitive cell, and didn't keep that symmetry.", "The magnetic order is undecided, since the lowest states are too close to rank with confidence.", "Against the structure on which the magnetic orders were first compared, the lowest one's relaxation shifts atoms by up to 0.14 Å."]}, "run_times": {"this_property": ["Our DFT code, r²SCAN single point with density of states (22 atoms, 175 k-points, 1,300-point k-mesh for the density of states, spin-polarised): 2.9 min on 16 vCPUs (AMD EPYC)."]}}